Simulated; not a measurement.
{"formula": "Ca2Pt4Sn3", "space_group": "Cmce", "property": "band gap", "method": {"name": "HSE06, without phonons or spin–orbit coupling", "program": "dft", "known_error": "In our tests HSE06 closed several narrow gaps, of up to 0.3 eV, and an optical one of 0.75 eV. A zero can also be false where the real crystal has a lower symmetry."}, "structure": {"cell": {"a": 6.053, "b": 16.424, "c": 7.447}, "sites": [["Ca", "8f", 0, 0.0959, 0.4055], ["Pt", "8e", 0.25, 0.4275, 0.25], ["Pt", "8f", 0, 0.1695, 0.0209], ["Sn", "4a", 0, 0, 0], ["Sn", "8e", 0.25, 0.26, 0.25]], "relaxed_in": "r²SCAN", "starting_structure": "a calculated one from the Alexandria database"}, "values": {"band_gap_eV": 0.0, "band_gap_with_spin_orbit_eV": null}, "ground_state": {"method": "r²SCAN", "program": "dft", "energy_above_hull_meV_per_atom": 43, "band_gap_eV": 0.0, "band_gap_with_spin_orbit_eV": 0.0, "magnetic_order": "none"}, "notes_on_the_results": {"notes": ["HSE06 with spin–orbit coupling wasn't run, since so plain a metal would have no gap with it either."]}, "run_times": {"this_property": ["HSE06 single point with band energies (18 atoms, 48 k-points, bands at 9 k-points): 3.2 min on 16 vCPUs (Intel Xeon)."]}}